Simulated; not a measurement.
{"formula": "Li4YTaO6", "space_group": "C2", "property": "refractive index and optical absorption", "method": {"name": "r²SCAN by independent particles, moved to HSE06's gap, without excitons, local fields, phonons or spin–orbit coupling", "program": "dft", "known_error": "In our tests on 54 crystals with direct gaps over 1.2 eV, it missed the refractive index measured below the gap by 3% on average, while Abbe numbers were about a quarter too high, and absorption near the edge was often only half the measured."}, "notes": ["The onsets share the error of HSE06's gap. In our tests on 35 oxides of early transition metals to which it gave over 4 eV, HSE06's gap was always wider than the measured one, mostly an edge of absorption, by 1.0 eV on average.", "Coordinates of k are in the reciprocal axes of the conventional cell.", "The remaining notes are on the crystal's structure and ground state.", "In a wide-gap oxide of Ti, V, Nb, Ta, Mo or W, the gap in r²SCAN is typically 0 to 15% below the measured edge of absorption, by our tests."], "structure": {"cell": {"a": 5.411, "b": 9.578, "c": 5.167, "beta": 108.48}, "sites": [["Li", "2a", 0, 0, 0], ["Li", "2a", 0, 0.3147, 0], ["Li", "2a", 0, 0.6081, 0], ["Li", "2b", 0, 0.1373, 0.5], ["Y", "2b", 0, 0.803, 0.5], ["Ta", "2b", 0, 0.4709, 0.5], ["O", "4c", 0.2194, 0.3248, 0.7332], ["O", "4c", 0.233, 0.4722, 0.2683], ["O", "4c", 0.2216, 0.6226, 0.7352]], "relaxed_in": "r²SCAN", "starting_structure": "a calculated one from the Open Quantum Materials Database"}, "values": {"refractive_index_at_long_wavelengths": 1.88, "electronic_permittivity": 3.52, "refractive_index_at_589_nm": 1.91, "refractive_index_at_589_nm_by_polarisation": {"perpendicular to the ab plane": 1.86, "along a": 1.92, "along b": 1.93}, "birefringence_at_long_wavelengths": 0.064, "birefringence_at_589_nm": 0.068, "abbe_number": 42, "onset_of_direct_absorption_at_1_per_μm_eV": 6.1, "onset_above_band_gap_eV": 0.19, "onset_of_direct_absorption_at_10_per_μm_eV": 6.42, "direct_absorption_at_589_nm_per_μm": 0, "efficiency_of_an_ideal_solar_cell_0.5_μm_thick_by_direct_absorption_percent": 0.0}, "ground_state": {"method": "r²SCAN", "program": "dft", "energy_above_hull_meV_per_atom": 63, "magnetic_order": "none"}, "notes_on_the_results": {"notes": ["Every transition is moved up by 1.07 eV, which makes the least direct gap 5.97 eV, as in HSE06. The band gap in HSE06 is 5.91 eV, and without phonons nothing is absorbed between the two.", "The transition across r²SCAN's least direct gap, at the zone-boundary point k = (0, 1, 0), is weak: its Kane energy 2|p|²/m is 0.27 eV, as a mean over polarisations. The first transition at that point whose mean Kane energy is 1 eV or more lies 0.91 eV higher.", "Some polarisation reaches 1 per μm at 6.01 eV, and at 6.20 eV all of them do, a spread of 0.19 eV. The first polarisation lies at 52° from a and the last at 32° from a, 84° apart.", "Up to 13 eV, the mean ε₂, smoothed by 0.1 eV, has peaks of 6.8 at 7.0 eV, 3.8 at 8.7 eV and 4.9 at 11.1 eV."]}, "run_times": {"this_property": ["HSE06 single point with band energies (12 atoms, 36 k-points, bands at 4 k-points): 10 s on 16 vCPUs (Intel Xeon).", "r²SCAN single point with independent-particle optics (12 atoms, 120 k-points, 60-point k-mesh for the optics, 77 bands, k·p interpolation between the k-points): 23 s on 4 vCPUs (AMD EPYC).", "r²SCAN single point with independent-particle optics (12 atoms, 120 k-points, 1 k-point for the optics, 31 empty bands): 10 s on 4 vCPUs (AMD EPYC).", "Together these used 4.9 vCPU-minutes."]}}